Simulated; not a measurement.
{"formula": "Ba2CuZn3", "space_group": "Fmmm", "property": "optical response and colour of a metal", "method": {"name": "r²SCAN", "program": "dft", "known_error": "In our tests on 21 metals, its reflectance near 633 nm missed the measured one by 4 percentage points in the median, but by 19 to 28 in copper, TiN and AuAl₂, and in an earlier test by 38 in VN."}, "notes": ["The spectrum is that of independent particles, without local fields or spin–orbit coupling. The free electrons' damping isn't calculated, but taken as 0.1 eV. The transitions between bands are smeared by 0.1 eV, and their lifetimes, which would smooth peaks and dips, are left out.", "A reflectance is a flat surface's at normal incidence, and the colour is that of its mirror reflection in daylight. They and ε are means over polarisations. The film is free-standing and has that mean ε, and the sunlight is AM1.5G. The sphere is far smaller than the wavelength, and a value for a range is a mean over photon energy.", "The lowest plasmon is taken as the first energy at which ε₁ rises through zero with an ε₂ under 2, or under 5 if that zero is sharp. The strongest peak of energy loss can lie far higher."], "values": {"unscreened_plasma_energy_of_free_electrons_eV": 4.23, "least_unscreened_plasma_energy_over_polarisations_eV": 3.88, "polarisation_of_plasmon_and_onset": "along c", "lowest_plasmon_eV": 7.59, "interband_onset_eV": null, "reflectance_percent": {"450 nm": 55, "550 nm": 70, "633 nm": 70, "650 nm": 70}, "permittivity_at_633_nm": {"ε1": -12, "ε2": 9.8}, "interband_ε2": {"0.5 eV": 45, "0.75 eV": 45, "1 eV": 44, "1.25 eV": 31, "1.5 eV": 13, "2 eV": 8.9, "3 eV": 4.2, "5 eV": 3.7}, "plasmonic_quality_−ε1/ε2_at_633_nm": 1.3, "colour_CIELAB": {"L*": 87, "a*": -3, "b*": 12, "C*": 13}, "sunlight_absorbed_by_an_opaque_piece_percent": 30, "daylight_through_a_10_nm_film_percent": 46, "width_of_hyperbolic_range_eV": 0.0, "absorption_of_a_small_sphere_in_water_um2_per_um3": {"400 to 700 nm": 39, "700 to 1350 nm": 5.3}, "mean_interband_ε2_from_800_to_2500_nm": 36}, "structure": {"cell": {"a": 9.163, "b": 9.069, "c": 15.78}, "sites": [["Ba", "8f", 0.25, 0.25, 0.25], ["Ba", "8g", 0.2483, 0, 0], ["Cu", "8i", 0, 0, 0.1672], ["Zn", "8i", 0, 0, 0.3296], ["Zn", "16m", 0, 0.2443, 0.0851]], "relaxed_in": "r²SCAN", "starting_structure": "a calculated one from the Alexandria database"}, "ground_state": {"method": "r²SCAN", "program": "dft", "energy_above_hull_meV_per_atom": 49, "magnetic_order": "none"}, "notes_on_the_results": {"notes": ["The free electrons' plasma energy is 4.23 eV (3.9 along a, 4.4 along b and 4.4 along c). The plasmon is given for light polarised along c, where the crystal conducts best. With the transitions between bands, the lowest plasmon lies at 7.59 eV, where that polarisation's ε₁ rises through zero and ε₂, with the free electrons' part, is 1.7. By axis, the lowest plasmons are: none under 8 eV (a zero at 3.31 eV is too damped) along a, none under 8 eV along b and 7.59 eV along c.", "Up to 8 eV, the mean ε₂ of the transitions between bands has a local peak of 4.8 at 3.6 eV. For light polarised along c, the ε₂ of the transitions between bands is already over 1 at 0.3 eV, the lowest energy that is looked at, so no onset is given. A clear window, in which it stays under 1 just above the plasmon, is looked for only where the plasmon lies under 5 eV.", "At 633 nm, by axis, ε is −5.0 + 8.7i along a, −16 + 10i along b and −16 + 10i along c. Depending on the polarisation, it reflects 55% along a, 78% along b and 78% along c, a contrast of 23 points.", "The absorption of a small sphere of it in water has no strong, clear peak between 0.5 and 5 eV, but rises to 103 μm² per μm³ by 5 eV. The sphere's plasmon needs ε₁ near −3.5 and a small ε₂.", "From 3.84 eV to 5.48 eV, ε₁ is negative for one polarisation and positive for another, and that is the widest of several such stretches. But to count as hyperbolic it has to be larger in size than ε₂ in both, and no such range is 0.05 eV wide. Within that stretch it comes nearest at 4.88 eV, where ε is 2.5 + 4.4i along a, −1.8 + 3.1i along b and −1.6 + 3.0i along c."]}, "run_times": {"this_property": ["r²SCAN single point with independent-particle optics (12 atoms, 180 k-points, 187 bands, k·p interpolation between the k-points): 2.9 min on 4 vCPUs (AMD EPYC)."]}}